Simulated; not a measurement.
{"formula": "Na3Tl3HgBr8", "space_group": "R-3m", "property": "effective masses", "method": {"name": "r²SCAN+rVV10 without spin–orbit coupling or phonons, as the bare bands' conductivity masses, averaged over each edge's carriers at 300 K", "program": "The DFT code and BoltzTraP2 26.3.1", "known_error": "In our tests against HSE06 with spin–orbit coupling, r²SCAN's mean masses were 8% off for the electrons of 12 semiconductors and 13% off for the holes of nine, which were mostly too light."}, "notes": ["A carrier's mass is the harmonic mean over directions.", "The distance to the next band is the least at one k-point, among the states within 0.1 eV of the edge.", "Spin–orbit coupling on its heavy atoms can change the masses markedly.", "Coordinates of k are in the reciprocal axes of the conventional cell.", "The remaining notes are on the crystal's structure and ground state.", "Without spin–orbit coupling, the gap in r²SCAN+rVV10 of a halide of Tl or Pb is typically about 10% too narrow."], "values": {"electron_mass_mₑ": 0.82, "electron_masses_by_direction_mₑ": {"in the ab plane": 0.69, "along c": 1.3}, "electron_density_of_states_mass_mₑ": 0.81, "effective_density_of_conduction_states_at_300_K_per_cm3": 1.8e+19, "conduction_bottom_at": "Γ", "distance_to_the_next_conduction_band_eV": 1.01, "hole_mass_mₑ": 0.89, "hole_masses_by_direction_mₑ": {"in the ab plane": 2.3, "along c": 0.4}, "hole_density_of_states_mass_mₑ": 1.3, "effective_density_of_valence_states_at_300_K_per_cm3": 3.7e+19, "valence_top_at": "zone-boundary point k = (0, 0, 1.5)", "distance_to_the_next_valence_band_eV": 0.37}, "structure": {"cell": {"a": 8.478, "c": 23.019}, "sites": [["Na", "9d", 0.5, 0, 0.5], ["Tl", "9e", 0.5, 0, 0], ["Hg", "3b", 0, 0, 0.5], ["Br", "6c", 0, 0, 0.238], ["Br", "18h", 0.1609, 0.8391, 0.5692]], "relaxed_in": "r²SCAN+rVV10", "starting_structure": "a calculated one from the Alexandria database"}, "ground_state": {"method": "r²SCAN+rVV10", "program": "dft", "energy_above_hull_meV_per_atom": 47, "magnetic_order": "none"}, "run_times": {"this_property": ["r²SCAN+rVV10 single point with band energies, 6 runs (15 atoms, 25 k-points): from 8 s (bands at 19 k-points) to 41 s (bands at 320 k-points) on 16 vCPUs (Intel Xeon), summing to 2.0 min.", "BoltzTraP2, band interpolation and Boltzmann transport (15 atoms, 4 bands, 306 irreducible k-points): 6 s on 4 vCPUs (AMD EPYC).", "Together these used 33 vCPU-minutes."]}}